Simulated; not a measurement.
{"formula": "Ca8P5Cl", "space_group": "I-4", "property": "lattice thermal conductivity", "of": {"temperature_K": 600}, "method": {"name": "the phonons' Boltzmann equation with three-phonon, four-phonon and isotope scattering, and wave-like tunnelling between branches, on forces from r²SCAN", "program": "The DFT code, phono3py 4.13 and FourPhonon 1.3, with our own scripts for the force constants", "known_error": "In our test of r²SCAN near 300 K on 7 crystals with such strongly damped phonons, it was typically a factor of 1.4 from the measured value, and mostly too low."}, "notes": ["The crystal is taken as perfectly ordered, and any mixing of its elements on one kind of site, as in a solid solution, would usually lower the conductivity, and greatly if their masses differ widely.", "The conductivity is a mean over directions, for the perfect lattice as it is at 0 K, whether or not that survives to this temperature.", "The force constants were fitted to the forces in 100 randomly displaced supercells, with Born charges found by perturbation theory with r²SCAN.", "The strongest bonds set the cubic forces' share, which says little of a loosely held atom.", "The carriers' medians are weighted by the heat that each mode carries, and that of the free path needn't be the product of the other two. These medians follow whichever modes still carry the heat, so more scattering can raise them.", "Branches are counted from the lowest at each wavevector.", "The phonons' mesh has 686 wavevectors, and a listed mode's share of the heat is that of all its equivalent wavevectors together. The modes nearest Γ also stand for the longer waves that the mesh misses, so their shares, and those of the lowest frequencies, depend on the mesh. The four-phonon rates are sampled at random, so the lifetime and share of a mode that is scattered mostly that way can be far off.", "Tunnelling between branches is in the conductivity, and is left out of the shares of the heat and of the medians.", "An element's sites are numbered in the order in which the structure lists them.", "Wavevectors q are in the reciprocal axes of the conventional cell.", "The remaining notes are on the crystal's structure and ground state.", "The gap in r²SCAN is typically 20 to 30% too narrow, by our tests."], "caution": "Some of these results are doubtful; see the notes after them.", "structure": {"cell": {"a": 8.742, "c": 8.741}, "sites": [["Ca", "8g", 0.0705, 0.1719, 0.3069], ["Ca", "8g", 0.0707, 0.3093, 0.9288], ["P", "2a", 0, 0, 0], ["P", "8g", 0.1335, 0.2488, 0.6186], ["Cl", "2c", 0, 0.5, 0.25]], "relaxed_in": "r²SCAN", "starting_structure": "a calculated one from the Alexandria database"}, "values": {"conductivity_W_per_m_K": 1.2, "conductivity_by_axis_W_per_m_K": {"a": 1.1, "b": 1.1, "c": 1.3}, "isotopically_pure_conductivity_W_per_m_K": 1.2, "conductivity_in_100_nm_grains_W_per_m_K": 1.1, "conductivity_by_axis_within_one_100_nm_grain_W_per_m_K": {"a": 1.0, "b": 1.0, "c": 1.2}, "frequency_below_which_heat_is_carried_in_100_nm_grains_cm-1": {"50%": 66, "90%": 231}, "percent_of_heat_by_the_lowest_three_branches_in_100_nm_grains": 61, "lattice_thermal_diffusivity_mm2_per_s": 0.68, "isochoric_heat_capacity_MJ_per_m3_K": 1.7, "heat_carriers": {"median_free_path_nm": 4.7, "median_speed_km_per_s": 2.9, "median_lifetime_ps": 1.5, "percent_of_heat_capacity_that_carries_half_the_heat": 1.1}, "frequency_below_which_heat_is_carried_cm-1": {"50%": 58, "90%": 226}, "percent_of_heat_by_frequency_cm-1": {"0 to 50": 43, "50 to 100": 26, "100 to 150": 10, "150 to 200": 7, "200 to 250": 9, "250 to 300": 3, "over 300": 3}, "percent_of_heat_by_branch": {"1": 25, "2": 23, "3": 17, "4": 2, "5": 2, "6": 2, "7 to 42": 28}, "modes_that_carry_the_most_heat": [{"branch": 3, "at": "q = (1/7, 0, 1/7)", "equivalent_wavevectors": 8, "frequency_cm-1": 44, "speed_km_per_s": 5.5, "lifetime_ps": 3.8, "percent_of_heat": 3.7}, {"branch": 2, "at": "q = (1/7, 0, 0)", "equivalent_wavevectors": 4, "frequency_cm-1": 17, "speed_km_per_s": 3.1, "lifetime_ps": 19, "percent_of_heat": 3.5}, {"branch": 3, "at": "q = (1/7, 0, 0)", "equivalent_wavevectors": 4, "frequency_cm-1": 34, "speed_km_per_s": 6.0, "lifetime_ps": 4.4, "percent_of_heat": 3.0}, {"branch": 1, "at": "q = (1/7, 0, 0)", "equivalent_wavevectors": 4, "frequency_cm-1": 16, "speed_km_per_s": 3.1, "lifetime_ps": 16, "percent_of_heat": 2.9}, {"branch": 1, "at": "q = (1/7, 0, 1/7)", "equivalent_wavevectors": 8, "frequency_cm-1": 24, "speed_km_per_s": 3.1, "lifetime_ps": 8.6, "percent_of_heat": 2.6}, {"branch": 2, "at": "q = (1/7, 0, 1/7)", "equivalent_wavevectors": 8, "frequency_cm-1": 30, "speed_km_per_s": 3.8, "lifetime_ps": 5.0, "percent_of_heat": 2.4}, {"branch": 3, "at": "q = (0, 0, 1/7)", "equivalent_wavevectors": 2, "frequency_cm-1": 34, "speed_km_per_s": 6.1, "lifetime_ps": 5.7, "percent_of_heat": 2.0}, {"branch": 1, "at": "q = (0, 0, 1/7)", "equivalent_wavevectors": 2, "frequency_cm-1": 17, "speed_km_per_s": 3.1, "lifetime_ps": 19, "percent_of_heat": 1.8}], "heat_capacity_weighted_anharmonic_linewidth_percent_of_frequency": 5.3, "that_linewidth_without_four_phonon_scattering_percent": 3.3, "cubic_forces_at_classical_thermal_displacements_percent_of_harmonic": 23, "four_phonon_percent_of_heat_carrying_phonons_scattering": 21, "tunnelling_percent_of_conductivity": 40}, "ground_state": {"method": "r²SCAN", "program": "dft", "energy_above_hull_meV_per_atom": 0, "magnetic_order": "none"}, "notes_on_the_results": {"notes": ["The conductivity would be 20% higher without four-phonon scattering, and unchanged in the relaxation-time approximation.", "Our own correction for the longest sound waves, which phono3py's mesh samples poorly, gives 7% of the conductivity.", "The grains' walls are taken to scatter every phonon. The conductivity in grains includes 0.46 W/(m K) of tunnelling, which was calculated again with the walls' scattering added to the modes' widths. The values by axis within one grain include tunnelling.", "Tunnelling isn't calculated again for the mean values without four-phonon scattering and with one isotope of each element, but is held at 0.46 W/(m K).", "By the fitted force constants, the lowest optical mode at Γ is 77 cm⁻¹, moving the atoms mostly along c, with 75% of its kinetic energy on Cl and 18% on Ca (12% on Ca2); and the lowest mode of the waves that double the cell, at q = (1/2, 1/2, 0), is 69 cm⁻¹, moving the atoms mostly along c, with 69% of its kinetic energy on Ca (35% on Ca1 and 34% on Ca2) and 26% on P (18% on P2). A mode can be low because its atoms are heavy, so these shares needn't show which atom is held most loosely.", "At 600 K its phonons are strongly damped. Heat then also shifts their frequencies, which is left out, and can change the value by a third or more.", "A separate calculation of its harmonic spectrum, by frozen waves, found no imaginary mode at its own wavevectors."]}, "run_times": {"this_property": ["Drawing of randomly displaced supercells: 1 s on 4 vCPUs (AMD EPYC).", "r²SCAN single point, 104 runs: from 8 s (56 atoms, 4 k-points) to 52 s (70 atoms, 12 k-points) on 16 vCPUs, summing to 31 min.", "r²SCAN DFPT permittivity and Born charges with their ground state (14 atoms, 45 k-points, further k-points of its own for the field's response): 21 s on 16 vCPUs (Intel Xeon).", "phono3py and FourPhonon, phonon Boltzmann transport with three-phonon scattering and randomly sampled four-phonon processes, after a fit of force constants to given forces (14 atoms, 686 three-phonon q-points): 4.1 min on 16 vCPUs (AMD EPYC).", "Together these used 9.4 vCPU-hours."]}}